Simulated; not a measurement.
{"formula": "ZnSb", "space_group": "Pbca", "property": "point defect", "of": {"defect": "Te on Sb's site"}, "method": {"name": "HSE06 supercell at one k-point, with the atoms held where r²SCAN left them after a search in PBEsol, and corrected for its size", "program": "VASP 6.6.1, with our DFT code for the band gap and the permittivities, our DFT code for the step to the valence-band top, and pydefect 0.10.1 for the correction", "known_error": "Twenty donors' levels were 0.13 eV from measured ones on average, but the eight deeper than 0.1 eV were 0.3 off and the worst 1.2. Any check of this hybrid's levels against measurement, here or in the notes, used r²SCAN's step from the supercell's highest filled level to the valence-band top. None was repeated with the hybrid's own step, which is used here. That step is calculated in our DFT code, and is taken to be the same in VASP."}, "notes": ["Charges from +1 to −1 were calculated, in a supercell of 48 atoms whose images lie 9.9 Å apart. There, at one mean-value k-point, away from Γ, VASP relaxed eleven defect structures with PBEsol, and then, with r²SCAN, the best at each charge that the defect held. A relaxation stops, often at its first step in the second functional, once it is predicted to gain under 4 meV more in the first or 8 meV in the second, and that gain is counted. One that runs out of steps may have up to 50 meV left. The size correction (after Kumagai and Oba) uses a static permittivity of 24 to 30 by axis.", "Only the nearest neighbours are listed, so longer bonds may be left out."], "caution": "Some of these results are doubtful; see the notes after them.", "values": {"host_band_gap_eV": 0.62, "stable_charges": [1, -1], "transition_levels": [{"charges": "+1/-1", "above_valence_band_eV": 0.35, "below_conduction_band_eV": 0.27}]}, "structure": {"cell": {"a": 6.218, "b": 7.732, "c": 8.136}, "sites": [["Zn", "8c", 0.0366, 0.1041, 0.1267], ["Sb", "8c", 0.1416, 0.5832, 0.8913]], "relaxed_in": "r²SCAN", "starting_structure": "a measured one from the Crystallography Open Database"}, "ground_state": {"method": "r²SCAN", "program": "our DFT code", "energy_above_hull_meV_per_atom": 1, "magnetic_order": "none"}, "notes_on_the_results": {"notes": ["VASP then ran HSE06 on two of the defect's structures and on the perfect cell, with the atoms held. Those are the states that were stable in r²SCAN or might become so, and the hybrid hasn't tested any other charge. The valence-band top is the perfect cell's highest level, moved by HSE06's own step from its k-point to the true top, and the gap of 0.6 eV is HSE06's by our DFT code. These values leave out spin–orbit coupling, which narrows the ground state's gap by 0.02 eV. The step from the perfect cell's highest filled level to the valence-band top is 0.29 eV, by two HSE06 runs in our DFT code on r²SCAN's structures: the perfect supercell at its one k-point, and the crystal's own cell on a k-mesh. Having only one k-point shifts that level, usually downwards through the exact exchange, and counting the step from it cancels that error.", "As the Fermi level rises through the gap, the defect's charge goes from +1 to −1. (+1/−1) lies 0.35 eV above the valence-band top and 0.27 eV below the conduction-band bottom. It takes more than one electron at once (negative U), and there the charge 0 lies 0.27 eV higher by a hydrogen-like estimate.", "Counting from the valence-band top, the study from r²SCAN's energies, in the same gap, has (+1/−1) at 0.31 eV.", "At a charge of +1, it has 4 Zn at 2.75 to 3.03 Å and 1 Sb at 2.84 Å, where Sb had 4 Zn at 2.66 to 2.85 Å and 1 Sb at 2.81 Å. At a charge of −1, it has 5 Zn at 2.70 to 3.06 Å, where Sb had 4 Zn at 2.66 to 2.85 Å and 1 Sb at 2.81 Å (of which 1 Sb is now 3.52 Å away), and lies 0.3 Å off the site, and 2 Zn atoms have moved 0.6 to 0.7 Å towards the defect's site.", "Another form of this crystal is 2 meV per atom lower, so this one may be unstable to a distortion that this supercell can't hold.", "The remaining notes are on the crystal's structure and ground state.", "In r²SCAN, a gap as narrow as this crystal's is often half the real one, or less."]}, "run_times": {"this_property": ["Our DFT code, r²SCAN single point (16 atoms, 24 k-points): 13 s on 4 vCPUs (AMD EPYC).", "Our DFT code, HSE06 single point with band energies (16 atoms, 54 k-points, bands at 8 k-points): 8.9 min on 16 vCPUs (AMD EPYC).", "Our DFT code, r²SCAN single point with band energies (16 atoms, 54 k-points, bands at 4 k-points): 18 s on 4 vCPUs (AMD EPYC).", "Our DFT code, r²SCAN DFPT Γ-point phonons, permittivity and Born charges with their ground state (16 atoms, 96 k-points, 8×8×8 k-mesh for the density and further k-points of its own for the field's response): 6.2 min on 16 vCPUs (AMD EPYC).", "pydefect, finite-size charge corrections, 12 runs: 2 to 3 s each on 4 vCPUs, summing to 25 s.", "Our DFT code, HSE06 single point of the perfect supercell for the step to the valence-band top (48 atoms, 1 k-point): 8 s on 16 vCPUs (Intel Xeon).", "Our DFT code, HSE06 single point with band edges for the step to the valence-band top (16 atoms, 48 k-points): 15 s on 16 vCPUs (Intel Xeon).", "Its runs, timed or not, include those on the perfect crystal, and the semilocal search for the defect's structures."]}}